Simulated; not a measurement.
{"formula": "Y15HfO24", "space_group": "C2", "property": "magnetic moments under pressure", "method": {"name": "r²SCAN, from cells of slightly less and more volume with the shape and atoms relaxed, at 0 K", "program": "dft", "known_error": "In our tests of r²SCAN on three strongly magnetic metals, the net moment's fall with pressure was within 12% of the measured one in two of them, but three times too small in YFe₂, and in 29 crystals whose d ln m/d ln V was 1 or more, another meta-GGA found no magnetic order in half, and typically differed by a factor of two in the rest."}, "notes": ["The values leave out spin–orbit coupling.", "The remaining notes are on the crystal's structure and ground state.", "Without a U, r²SCAN can turn an insulating oxide or halide with moments into a metal.", "r²SCAN can give a metal moments that are too large, or that the real one lacks, and can choose the wrong order."], "caution": "Some of these results are doubtful; see the notes after them.", "values": {"log_moment_slope_with_log_volume": null, "hydrostatic_bulk_modulus_GPa": 151}, "structure": {"cell": {"a": 14.941, "b": 10.574, "c": 10.577, "beta": 134.9}, "sites": [["Y", "2a", 0, 0.0028, 0], ["Y", "2a", 0, 0.5, 0], ["Y", "2b", 0, 0.5612, 0.5], ["Y", "4c", -0.0055, 0.2769, 0.2407], ["Y", "4c", 0.0016, 0.7821, 0.7501], ["Y", "4c", 0.2187, 0.0311, 0.4709], ["Y", "4c", 0.221, 0.5325, 0.9678], ["Y", "4c", 0.252, 0.7785, 0.7232], ["Y", "4c", 0.2497, 0.7807, 0.2205], ["Hf", "2b", 0, 0.0635, 0.5], ["O", "4c", 0.0911, 0.9183, 0.4909], ["O", "4c", 0.1019, 0.15, 0.2154], ["O", "4c", 0.1011, 0.4086, 0.7104], ["O", "4c", 0.0999, 0.6527, 0.9899], ["O", "4c", 0.1236, 0.1286, 0.7609], ["O", "4c", 0.1305, 0.6417, 0.4778], ["O", "4c", 0.129, 0.9186, 0.979], ["O", "4c", 0.1297, 0.4194, 0.2799], ["O", "4c", 0.1314, 0.1767, 0.5167], ["O", "4c", 0.1425, 0.3838, 0.0208], ["O", "4c", 0.1363, 0.6821, 0.7555], ["O", "4c", 0.1437, 0.8784, 0.268]], "relaxed_in": "r²SCAN", "starting_structure": "a guess, made by putting other elements into another crystal's structure, and relaxing or resizing it with learned potentials"}, "ground_state": {"method": "r²SCAN", "program": "dft", "energy_above_hull_meV_per_atom": 27, "magnetic_order": "ferromagnetic", "kind_of_order_is_decided_in_this_method": false}, "notes_on_the_results": {"notes": ["With 2% less and more volume (steps of 0.02 in ln V), and the shape and atoms relaxed, in the same magnetic order, the pressure changes by +3.15 and −2.89 GPa, which is a bulk modulus of 151 GPa. Each 1% of volume changes a by 0.33%, b by 0.33% and c by 0.33%, and the angles too.", "The moments are too weak for a slope, at 0.026 μB per atom. From the squeezed cell to the stretched one, the integral of the spin density's size is 0.026, 0.026 and 0.026 μB per atom.", "A small strain leads to a lower energy, so the structure may be unstable, and these results are for it with its symmetry kept.", "The remaining notes are on the crystal's structure and ground state.", "The magnetic order is undecided, since no order with opposed spins was tried."]}, "run_times": {"this_property": ["r²SCAN relaxation in a fixed cell, 7 runs (40 atoms, 180 k-points, spin-polarised): from 6.6 min (4 steps) to 13 min (6 steps) on 16 vCPUs (AMD EPYC), summing to 66 min."]}}